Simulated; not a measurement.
{"formula": "RbCaPuBr6", "space_group": "P-31c", "property": "orbital make-up of the electronic states", "method": {"name": "r²SCAN+U (U = 1 eV on Pu), with Löwdin's projections of the states", "program": "dft", "known_error": "We haven't tested it with a U on an f shell, and without a U another choice of orbitals often changes a share by 10 to 60% of itself, and typically moves a centre by 0.1 eV, or by 0.3 for an early metal's d and 0.7 for a metal's p."}, "notes": ["The DFT code projects the states on free atoms' orbitals, made orthogonal by Löwdin's method, and our own script averages over energy, so counts and shares are approximate.", "A shell's centre is the mean energy of the middle 80% of its filled states, over all its element's atoms, and its marks are the means around their 10% and 90% points. Its count includes its share of the bonds, so a formally empty shell has one too.", "Energies are from the valence-band top, and states are counted down to −12 eV, or −17 for Rb 4p, Pu 6d and Br 4p. A shell may have gaps between its marks, so its centre is a mean and needn't be a level. Weight in a distant band can pull a mark far out, and the centre too.", "The U lowers the filled states of the shell that it acts on and raises the empty ones, so these figures depend on its size.", "In reality the 5f states of Pu are much changed by spin–orbit coupling and by correlation, which are left out, so their figures are only a rough guide.", "The shares of the highest filled and the lowest empty state are means over any states that are degenerate with them. Those within 0.3 eV can differ, since a flatter band nearby can outweigh that state.", "The rest of the states lies in shells that aren't named, such as most elements' outer s, or in no orbital, as between the atoms. Most metals' empty p shells aren't projected on, so their neighbours' counts and shares take in part of that weight.", "The empty d shell of Ca is projected on for the shares, and not for the counts.", "The d shells of Ca and Pu are wide enough to take in part of the neighbours' states, so their weight in the filled states can be too high.", "These states are calculated without spin–orbit coupling, which would split Br 4p and Rb 4p.", "The remaining notes are on the crystal's structure and ground state.", "With spin–orbit coupling a gap in r²SCAN+U is usually too narrow, so it needn't be nearer the real one than the gap without.", "r²SCAN+U can choose the wrong magnetic order, or give one to a crystal that really has none."], "caution": "The crystal's structure or ground state is in some doubt; see the notes after the results.", "structure": {"cell": {"a": 7.54, "c": 14.703}, "sites": [["Rb", "2b", 0, 0, 0], ["Ca", "2c", "1/3", "2/3", 0.25], ["Pu", "2d", "2/3", "1/3", 0.25], ["Br", "12i", 0.0007, 0.3711, 0.6383]], "relaxed_in": "r²SCAN+U (U = 1 eV on Pu)", "starting_structure": "a calculated one from the Alexandria database"}, "values": {"filled_shells": {"Rb 4p": {"electrons_per_atom": 6.0, "centre_eV": -9.93, "lower_mark_eV": -10.0, "upper_mark_eV": -9.9}, "Pu 6d": {"electrons_per_atom": 1.8, "centre_eV": null, "lower_mark_eV": null, "upper_mark_eV": -1.8}, "Pu 5f": {"electrons_per_atom": 5.2, "centre_eV": -0.57, "lower_mark_eV": -1.9, "upper_mark_eV": 0.0}, "Br 4p": {"electrons_per_atom": 5.5, "centre_eV": -1.96, "lower_mark_eV": -2.8, "upper_mark_eV": -1.3}}, "shares_within_0.3_eV_of_the_valence_band_top_percent": {"Pu 5f": 88, "Br 4p": 11, "the rest": 1}, "shares_within_0.3_eV_of_the_conduction_band_bottom_percent": {"Pu 5f": 92, "Br 4p": 6, "the rest": 1}, "shares_of_the_highest_filled_state_percent": {"Pu 5f": 98, "Br 4p": 1}, "shares_of_the_lowest_empty_state_percent": {"Pu 5f": 93, "Br 4p": 4, "Ca 3d": 1, "the rest": 1}, "other_spins_edge_below_the_valence_band_top_eV": 1.17, "other_spins_edge_above_the_conduction_band_bottom_eV": 1.71, "top_and_bottom_have_opposite_spins": false}, "ground_state": {"method": "r²SCAN+U", "program": "dft", "energy_above_hull_meV_per_atom": 7, "magnetic_order": "ferromagnetic", "kind_of_order_is_decided_in_this_method": false}, "notes_on_the_results": {"notes": ["Part of Pu 6d lies far down, among the s bands, which pull its lower mark down to −14.1 eV, and can pull its centre too, which comes out at −4.56 eV, so neither is given as a value.", "The highest energy at which Rb 4p holds most of the states is −9.87 eV, and the next band begins 6.60 eV above that.", "The remaining notes are on the crystal's structure and ground state.", "The ground state's moments on plutonium are the spins alone, without the orbital moments that spin–orbit coupling brings. The real moments on plutonium, and their order, may be quite different, or they may vanish.", "The magnetic order is undecided, since the lowest states are too close to rank with confidence. The spins lie 7.5 Å or more apart and hardly couple, so they would be paramagnetic at all but the lowest temperatures.", "An order of the f orbitals strains the crystal by up to 0.2% and shifts atoms by up to 0.03 Å, which is averaged out in the structure that is given.", "The electrons with a U may settle in several states, and this is the lowest that a search found in this cell."]}, "run_times": {"this_property": ["r²SCAN+U single point with density of states, 2 runs (18 atoms, 48 k-points, 324-point k-mesh for the density of states, spin-polarised): 1.9 to 2.2 min each on 16 vCPUs (AMD EPYC).", "Of these, the runs added for the analysis of the shells (methods run: r²SCAN+U) used 35 vCPU-minutes.", "Of these, the runs added for the analysis of the band edges (methods run: r²SCAN+U) used 30 vCPU-minutes.", "A calculation may also rest on runs that weren't added for it."]}}